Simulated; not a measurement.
{"formula": "CsPbLaO3", "space_group": "P2_1/m", "property": "spin–orbit splittings at the band edges", "method": {"name": "r²SCAN with spin–orbit coupling", "program": "dft", "known_error": "In our tests on 11 semiconductors with no atom heavier than tellurium, r²SCAN's split-off energies were typically 5% under the measured ones (in Carrier and Wei, arXiv:cond-mat/0403409), while its gaps are usually too narrow, and its spin splittings have had only one test against measurement (Sakano et al., arXiv:1205.3005)."}, "notes": ["The bands, and so the gap, were made self-consistent with spin–orbit coupling, with no atom moved.", "The crystal has an inversion, which with time reversal keeps every level twofold, so no band's spins are split.", "Coordinates of k are in the reciprocal axes of the conventional cell.", "The remaining notes are on the crystal's structure and ground state.", "The gap in r²SCAN+rVV10 is typically 20 to 30% too narrow, by our tests.", "With spin–orbit coupling a gap in r²SCAN+rVV10 is usually too narrow, so it needn't be nearer the real one than the gap without."], "caution": "The crystal's structure or ground state is in some doubt; see the notes after the results.", "values": {"r²SCAN_gap_without_the_coupling_eV": 3.15, "r²SCAN_gap_with_the_coupling_eV": 3.03, "valence_top_at": "near k = (0.5, 0, 0.25)", "conduction_bottom_at": "zone-boundary point k = (0, 0, 0.5)", "valence_spin_splitting_meV": 0, "valence_spin_splitting_coefficient_α_eV_Å": 0, "conduction_spin_splitting_meV": 0, "conduction_spin_splitting_coefficient_α_eV_Å": 0}, "structure": {"cell": {"a": 7.471, "b": 3.722, "c": 9.018, "beta": 89.59}, "sites": [["Cs", "2e", 0.0848, 0.25, 0.1872], ["Pb", "2e", 0.7264, 0.25, 0.4786], ["La", "2e", 0.4242, 0.25, 0.8343], ["O", "2e", 0.1785, 0.25, 0.6631], ["O", "2e", 0.4885, 0.25, 0.3331], ["O", "2e", 0.6704, 0.25, 1.0123]], "relaxed_in": "r²SCAN+rVV10", "starting_structure": "a calculated one from the Alexandria database"}, "ground_state": {"method": "r²SCAN+rVV10", "program": "dft", "energy_above_hull_meV_per_atom": 63, "magnetic_order": "none"}, "notes_on_the_results": {"notes": ["Without the coupling, neither edge is a threefold level that lies clear of the other bands, so no split-off energy is given.", "The remaining notes are on the crystal's structure and ground state.", "The crystal's relaxation moved far from the starting structure.", "The crystal's strongest bonds, judged by their lengths, formed layers before its relaxation, and now form a three-dimensional network."]}, "run_times": {"this_property": ["r²SCAN single point, 2 runs (12 atoms): 16 s (36 k-points) and 21 s (150 k-points) on 4 vCPUs (Intel Xeon).", "r²SCAN single point with band energies (12 atoms, 36 k-points, bands at 83 k-points): 7 s on 16 vCPUs (Intel Xeon).", "r²SCAN single point with band energies (12 atoms, 36 k-points, bands at 55 k-points): 24 s on 4 vCPUs (Intel Xeon).", "r²SCAN+SOC single point with band energies (12 atoms, 36 k-points, with a search for the band edges over many further k-points): 18 s on 16 vCPUs (Intel Xeon).", "Together these used 11 vCPU-minutes."]}}